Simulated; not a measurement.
{"formula": "BaPtAsO6", "space_group": "P312", "property": "Bader charges", "method": {"name": "r²SCAN, with Bader's analysis of the density", "program": "our DFT code", "known_error": "In our tests on over 100 crystals, our DFT code's and VASP's mean charges of an element differed by 0.01 e in the median, and by about 0.3 e at most, in perchlorates, where our DFT code's match a calculation with all the electrons."}, "notes": ["Sites are numbered by element in the order of the structure's list, and are given only where an element's atoms differ by 0.05 e or more.", "A range is over the atoms of one site, which the magnetic order or its distortion makes unlike.", "A Bader charge is not an oxidation state: in a salt it's usually smaller, and in an alloy it also counts how the atoms share the space.", "Our own script averages the atoms' charges, and gives any maximum of the density on a bond between two like atoms of a non-metal or metalloid to those atoms.", "Electrons between the atoms, as in an electride, count as an atom's unless the density has a maximum there.", "The values leave out spin–orbit coupling.", "The remaining notes are on the crystal's structure and ground state.", "Without a U, r²SCAN can turn an insulating oxide or halide with moments into a metal.", "r²SCAN can give a metal moments that are too large, or that the real one lacks, and can choose the wrong order."], "caution": "The crystal's structure or ground state is in some doubt; see the notes after the results.", "values": {"mean_charges_e": {"Ba": 1.71, "Pt": 1.8, "As": 2.82, "O": -1.06}, "charges_of_unlike_sites_e": {"O": {"from": -1.08, "to": -1.01}}, "mean_basin_volumes_Å3": {"Ba": 26.0, "Pt": 12.3, "As": 6.0, "O": 14.3}}, "structure": {"cell": {"a": 5.089, "c": 5.825}, "sites": [["Ba", "1a", 0, 0, 0], ["Pt", "1d", "1/3", "2/3", 0.5], ["As", "1f", "2/3", "1/3", 0.5], ["O", "6l", 0.3887, 0.0195, 0.6814]], "relaxed_in": "r²SCAN", "starting_structure": "a calculated one from the Alexandria database"}, "ground_state": {"method": "r²SCAN", "program": "our DFT code", "energy_above_hull_meV_per_atom": 75, "magnetic_order": "ferromagnetic", "kind_of_order_is_decided_in_this_method": false}, "notes_on_the_results": {"notes": ["The remaining notes are on the crystal's structure and ground state.", "The magnetic order is undecided, since the lowest states are too close to rank with confidence.", "A distortion to a lower symmetry strains the crystal by up to 1.5% and shifts atoms by up to 0.04 Å, which is averaged out in the structure that is given."]}, "run_times": {"this_property": ["Our DFT code, r²SCAN single point with Bader charges (9 atoms, 672 k-points, spin-polarised): 57 s on 16 vCPUs (AMD EPYC)."]}}